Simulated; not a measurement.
{"material": "P2₁/m HfTe₃(001) on Pm-3m CoAl(110)", "family": "joints between two conductors", "design": {"substrate": "CoAl", "film": "HfTe3", "fit": 1}, "method": "One abrupt interface between two stoichiometric slabs in vacuum, at 0 K, with the film strained to the substrate. Indices are on the axes of each space group's standard setting. Each crystal was relaxed beforehand in r²SCAN+rVV10 in VASP. The learned potential PET-MAD ranked its faces and endings, and with D3 chose the arrangement, and but for magnetic metals and some other magnets set the film's thinning and inner displacements and each slab's far face, which DFT holds as they are. r²SCAN+rVV10 in our DFT code (PAW, 480 eV, dipole correction) relaxed up to 6 Å on each side of the interface, and the same atoms of each slab alone, for up to three pairs of endings. The values are those of the pair with the highest work of separation less the cost of its two cuts, which is the potential's less what the bare slabs gain in DFT.", "check_against_measurements": {"summary": "The works were compared with published values for 30 pairs. The 6 pairs of solid elements, whose values rest on estimated surface energies, were 0.27 J/m² off (root mean square), but the 24 of a metal on a carbide, nitride or boride, mostly measured as liquid drops and then raised by 28% (the median by which the solid metals' calculated surface energies exceed their liquids' measured surface tensions), were 1.3 J/m² too high on average, and their differences hardly beat predicting none (1.15 against 1.26 J/m²). The work functions of 41 faces, nearly all of elements, were 0.31 eV off, and 0.11 eV too low on average. Works between other compounds, and the distance, are unchecked. About a fifth of the library was added after this comparison: most of its magnets, ordered alloys and semimetals, every crystal of over 24 atoms, and those with Pr, Nd or a noble gas.", "properties": {"work of separation": {"bar": "missed, with an error in a change of 1.18 J/m², against a bar of 0.45 and 1.44 for predicting no change", "least_change_taken_as_resolved": "1.45 J/m²"}, "contact potential": {"bar": "missed, with an error in a change of 0.41 eV, against a bar of 0.30 and 0.82 for predicting no change", "least_change_taken_as_resolved": "0.45 eV"}}}, "warnings": ["Nothing tests how far the two crystals would react in time, or whether this interface could be grown. Other faces, endings or oxygen contents can give very different values."], "substrate": {"formula": "CoAl", "space_group": "Pm-3m", "lattice_lengths_A": [2.817, 2.817, 2.817], "face": "(110)", "cells_in_the_ending": 1, "outer_planes_before_relaxing": "CoAl, CoAl at 2.0 Å", "on_the_relaxed_bare_face": "each element's outermost atom lies at a depth of 0.0 Å for Al and 0.2 Å for Co", "bare_work_function_eV": 5.0}, "film": {"formula": "HfTe3", "space_group": "P2_1/m", "lattice_lengths_A": [5.902, 3.93, 10.174], "face": "(001)", "cells_in_the_ending": 1, "outer_planes_before_relaxing": "Te₂, Hf at 1.7 Å, Te at 2.8 Å", "on_the_relaxed_bare_face": "each element's outermost atom lies at a depth of 0.0 Å for Te and 1.7 Å for Hf", "note": "The lattice lengths are the unstrained crystal's, and the bare levels the strained film's.", "bare_work_function_eV": 4.81}, "fit": "1 cell of HfTe₃(001) on 2 of CoAl(110), with [010] along [1-10], in 22.4 Å² and 40 atoms; the film is strained by +1.4% and −4.5% in the plane and +0.7% along its normal", "values": {"work_of_separation_J_per_m2": 1.65, "shortest_distance_across_A": 2.52, "contact_potential_eV": -0.19}, "standard_errors": {}, "definitions": {"work_of_separation_J_per_m2": "The energy to part the interface into two relaxed slabs, with the film still strained.", "shortest_distance_across_A": "The shortest distance between an atom of the substrate and one of the film.", "contact_potential_eV": "The film's work function less the substrate's, on the bare faces that join."}, "search": ["the learned potential PET-MAD, with D3's dispersion, relaxed 32 placings, and has a work of separation of 1.84 J/m² for this one", "CoAl ends, before relaxing and in one cell of its face, in CoAl, CoAl at 2.0 Å", "HfTe₃ ends, before relaxing and in one cell of its face, in Te₂, Hf at 1.7 Å, Te at 2.8 Å"], "other_endings": [], "bonding": "shortest distance across 2.52 Å (Te–Co, the film's atom first); contacts within 1.17 times their covalent radii and 0.7 Å of both atoms' shortest: Te–Co 8.9 per nm² at 2.52 Å", "structure": {"cell_A": [[0.0, 3.983, 0.0], [-5.633, 0.0, 0.0], [0.0, 0.0, 43.2]], "symbols": "Co Al Co Al Co Al Co Al Co Al Co Al Co Al Co Al Co Al Co Al Co Al Co Al Te Te Hf Te Te Hf Te Te Te Te Hf Te Te Hf Te Te", "substrate_atoms": 24, "positions_from_the_learned_potential_A": [[-2.82, 1.99, 7.07], [-1.41, 0.0, 6.91], [-2.82, 3.98, 9.0], [-1.41, 1.99, 8.96], [-2.82, 1.99, 10.96], [-1.41, 3.98, 10.95], [-2.82, 3.98, 12.94], [-1.41, 1.99, 12.93], [-2.82, 1.99, 14.9], [-1.41, 3.98, 14.93], [-2.81, 3.98, 16.92], [-1.41, 1.99, 16.89], [-5.63, 1.99, 7.07], [-4.22, 0.0, 6.91], [-5.63, 3.98, 9.0], [-4.22, 1.99, 8.96], [-5.63, 1.99, 10.96], [-4.23, 3.98, 10.95], [-5.63, 0.0, 12.94], [-4.23, 1.99, 12.93], [-5.63, 1.99, 14.9], [-4.22, 3.98, 14.94], [-0.0, 3.98, 16.92], [-4.22, 1.99, 16.88], [-1.35, 2.01, 36.29], [-4.19, 1.98, 36.29], [-5.58, 0.0, 34.63], [-2.76, 3.98, 33.43], [-5.58, 2.0, 32.45], [-2.77, 1.99, 31.25], [-4.17, 0.04, 29.61], [-1.39, 3.95, 29.55], [-5.61, 2.06, 26.17], [-2.83, 1.94, 26.14], [-4.23, 0.0, 24.48], [-1.41, 0.0, 23.28], [-4.23, 1.99, 22.28], [-1.41, 1.99, 21.14], [-2.83, 0.01, 19.42], [-5.62, 3.98, 19.42]], "relaxed_positions_A": [[-2.82, 1.99, 7.07], [-1.41, 0.0, 6.91], [-2.82, 3.98, 9.0], [-1.41, 1.99, 8.96], [-2.82, 1.99, 10.96], [-1.41, 3.98, 10.95], [-2.82, 3.98, 12.96], [-1.41, 1.99, 12.94], [-2.82, 1.99, 14.92], [-1.41, 3.98, 14.96], [-2.82, 3.98, 16.94], [-1.41, 1.99, 16.91], [-5.63, 1.99, 7.07], [-4.22, 0.0, 6.91], [-5.63, 3.98, 9.0], [-4.22, 1.99, 8.96], [-5.63, 1.99, 10.96], [-4.23, 3.98, 10.95], [-5.63, -0.0, 12.96], [-4.22, 1.99, 12.94], [-5.63, 1.99, 14.92], [-4.22, 3.98, 14.96], [-0.0, 3.98, 16.94], [-4.22, 1.99, 16.92], [-1.35, 2.01, 36.28], [-4.18, 1.98, 36.28], [-5.58, 0.0, 34.62], [-2.76, 3.98, 33.42], [-5.58, 1.99, 32.44], [-2.76, 1.99, 31.24], [-4.17, 0.04, 29.6], [-1.39, 3.94, 29.54], [-5.61, 2.05, 26.17], [-2.83, 1.93, 26.13], [-4.23, 0.0, 24.48], [-1.41, 0.0, 23.27], [-4.23, 1.99, 22.31], [-1.41, 1.99, 21.14], [-2.83, 0.0, 19.46], [-5.62, 3.98, 19.46]], "largest_force_eV_per_A": 0.007}, "run_times": ["structure search with the learned potential PET-MAD and D3 (40 atoms): 121 s on 16 vCPUs (AMD EPYC).", "r²SCAN+rVV10 relaxation of a slab in our DFT code, 3 runs (16 to 40 atoms): 43 to 179 s each on 16 vCPUs (AMD EPYC, Intel Xeon).", "r²SCAN+rVV10 single point of a slab in our DFT code, 3 runs (16 to 40 atoms): 17 to 108 s each on 16 vCPUs (AMD EPYC, Intel Xeon)."]}